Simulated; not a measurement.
{"property": "adsorption energy", "adsorbate": "SiH2", "adsorbate_name": "silylene", "adsorbate_formula": "H2Si", "surface": "Ru(0001), with a full layer of H in fcc hollows", "series": ["Adsorption of SiHx on Ru(0001), with a full layer of H in fcc hollows, changing the number of H", "Adsorption of SiH2 on Ru(0001), changing how the surface is ended"], "definition": "The energy of the slab with one adsorbate, less those of the relaxed clean slab and the free adsorbate, so that a negative one means binding. It has no zero-point, thermal or spin–orbit term.", "method": "Plane-wave PAW DFT, with a dipole correction and Gaussian smearing of 0.2 eV, extrapolated to none. r²SCAN+rVV10 relaxed the slabs at a cutoff of 570 eV with a shifted 2×2 mesh, and their energies are single points with a shifted 3×3 mesh. rev-vdW-DF2, vdW-DF2 and RPBE each relaxed the lowest structure and its references again, with no search of its own (so a looser form may be lower in it) and with the slab scaled to its own lattice, at 510 eV (570 for vdW-DF2). The free adsorbate is in a box, at Γ with 0.01 eV of smearing. The DFT code's cutoffs are the middle of a smooth edge, and its single points have its search for lower electronic states. The slab's runs have no spin.", "slab": "The slab was cut from the bulk crystal, with 4 atomic layers. The lowest 2 are held at the bulk's places. Its cell has 64 Ru and 16 H, and one adsorbate on one side, which is 0.99 per nm².", "search": "The learned potential PET-MAD with D3 and another learned potential proposed poses from 208 starts and 24 further moves. DFT took a few steps in 10 trials, and went on to relax 4. The search was for the whole molecule, and didn't look for its reactions, whose products may lie much lower. Starts were put in contact, so a barrier may lie between the gas and a structure here.", "known_errors": "This sort of face wasn't checked against measurements. On others r²SCAN+rVV10 mostly bound small adsorbates too strongly, with mean errors of 23% for atoms, radicals and CO on bare metals, 31% for other molecules there and 41% on bare conducting compounds. Against the RPA on its own structures, on Cu, Ru, Mo and TiN, r²SCAN+rVV10 bound molecules more strongly by 0.42 eV on average (44%, in 38 cases), and atoms and radicals by 0.45 eV (12%, in 17). rev-vdW-DF2 did so by 21% and 13%. In 70 random cases, two searches that were at least as thorough as this one differed by over 0.05 eV in five (by up to 1.2 eV, or about 50%), and in a sixth only one of them found a minimum with the molecule whole. So a lower structure is missed in a few per cent or more. In 25 cases, 1.3 to 2 times the area moved the energy by 0.02 eV on average (1%), and 0.19 at most. On ten metallic faces two more held layers moved CO's and O's energies by 0.06 eV on average (2%), and by 0.13 at most.", "adsorption_energy_eV": {"r²SCAN+rVV10": -3.37, "rev-vdW-DF2": -3.02, "vdW-DF2": -2.36, "RPBE": -2.57}, "agreement": "The 4 functionals agree on the sign. They span 1.01 eV, or 30% of r²SCAN+rVV10's value.", "in_r²SCAN+rVV10": {"geometry": {"about": "A bond here is a distance within 0.4 Å of the sum of two covalent radii, or 0.3 Å with H.", "binding": "Its Si is bonded to 1 H and 3 Ru of the surface. Within the slab 2 Ru–H bonds opened.", "bonds_to_the_surface": {"adsorbate Si (which had bonds to 2 H) to surface Ru (which had 3 H among its neighbours)": {"ang": [2.35, 2.52, 2.84], "bond_index_ICOBI": [0.63, 0.3, 0.14]}, "adsorbate Si (which had bonds to 2 H) to surface H (which had bonds to 3 Ru)": {"ang": [1.66], "bond_index_ICOBI": [0.47]}}, "height_of_its_lowest_Si_over_the_outermost_Ru_ang": 2.08, "its_most_changed_bonds_free_and_adsorbed_ang": {"Si–H": [[1.523, 1.491], [1.523, 1.494]]}, "angles_free_and_adsorbed_deg": {"at its bonded Si": [[90.8], [105.7]]}, "largest_move_in_the_slab_but_for_H_ang": {"Ru": 0.17}, "shortest_distance_to_its_periodic_images_ang": 8.7}, "parts_of_the_energy_eV": {"straining_the_slab": 0.95, "straining_the_adsorbate": 0.15, "joining_the_two_in_those_shapes": -4.47}, "rVV10's_term_within_the_whole_eV": -0.24, "bader_charges_e": {"net_on_the_adsorbate's_atoms": 0.75, "at_its_closest_bonds_before_and_after": {"surface H (which had bonds to 3 Ru)": [-0.25, -0.47], "adsorbate Si (which had bonds to 2 H)": [1.39, 2.09], "surface Ru (which had 3 H among its neighbours)": [0.21, -0.13]}}, "dipole_of_the_free_adsorbate_debye": 0.19, "work_function_clean_and_covered_eV": [5.08, 4.88], "d_band_centre_of_the_clean_site_from_the_fermi_level_eV": {"Ru": -1.82}, "vibrations": {"about": "Harmonic and unscaled. The slab is fixed but for atoms bonded to the adsorbate (unless 6.5 or more times as heavy as their partner), so some modes are partly the slab's. The zero-point change is with all of it fixed. The adsorbed list has only modes with over 12% of their kinetic energy on the adsorbate, so it may lack the Si–H stretching against the surface, in which mostly the slab's lighter atom moves. Modes against the surface are rough, and those under 100 cm⁻¹ aren't listed.", "free_per_cm": [2041, 2038, 1010], "adsorbed_per_cm": [2159, 2147, 952, 680, 635, 479, 444, 350, 237, 215, 166, 150, 113], "change_of_zero_point_energy_on_adsorption_eV": 0.16}, "other_relaxed_structures": [{"binding": "Its Si is bonded to 3 Ru of the surface; 1 of its H is bonded to 1 Ru of the surface. Within the slab 3 Ru–H bonds formed.", "closest_bonds": ["adsorbate Si (which had bonds to 2 H) to surface Ru (which had 3 H among its neighbours), 2.31 Å", "adsorbate Si (which had bonds to 2 H) to surface Ru (which had 3 H among its neighbours), 2.31 Å"], "energy_from_the_same_zero_eV": -3.29}, {"binding": "Its Si is bonded to 1 H and 3 Ru of the surface; 1 of its H is bonded to 1 Ru of the surface. Within the slab 4 Ru–H bonds opened.", "closest_bonds": ["adsorbate Si (which had bonds to 2 H) to surface Ru (which had 3 H among its neighbours), 2.29 Å", "adsorbate Si (which had bonds to 2 H) to surface Ru (which had 3 H among its neighbours), 2.41 Å"], "energy_from_the_same_zero_eV": -3.18}], "structure": {"about": "In Å, from the slab's nearest atom, with z along the outward normal.", "cell_ang": [[10.788, 0.0, 0.0], [-5.394, 9.343, 0.0], [0.0, 0.0, 24.0]], "adsorbate": ["Si -1.08 -1.25 0.21", "H -0.29 -1.91 1.28", "H -2.19 -0.53 0.91"], "nearest_atoms_of_the_slab": ["H 0.00 0.00 0.00", "Ru -1.28 -2.42 -1.82", "Ru 0.07 -0.10 -1.71", "H 0.04 -3.24 -0.88", "H -4.01 -0.89 -0.87", "H -2.56 -3.21 -0.83", "H -2.60 1.48 -0.85", "H 1.52 -0.89 -0.88", "Ru -2.62 -0.10 -1.89", "H 0.11 1.55 -0.88", "Ru 1.47 -2.46 -1.89", "Ru -3.96 -2.44 -1.89"]}}, "as_the_other_functionals_relaxed_it": {"rev-vdW-DF2": {"lattice_longer_by_percent": 0.5, "bond_from_its_Si_to_Ru_ang": 2.37}, "vdW-DF2": {"lattice_longer_by_percent": 3.6, "binding": "Its Si is bonded to 1 H and 2 Ru of the surface, in a hollow with no atom of the next layer beneath it. Within the slab 2 Ru–H bonds opened.", "bond_from_its_Si_to_Ru_ang": 2.42}, "RPBE": {"lattice_longer_by_percent": 1.4, "bond_from_its_Si_to_Ru_ang": 2.38}}, "orbital_levels_from_the_vacuum_eV": {"about": "An empty level within 1.2 eV of the vacuum is left out.", "r²SCAN+rVV10": {"free_adsorbate": {"highest_filled": -6.02, "lowest_empty": -3.78}}}, "runs_below": "They are those on the slab with its adsorbate, and any that ran out of memory. The references' had like inputs, and are left out with their warnings. The first steps were stopped after six on purpose, which the DFT code can call a failure.", "run_times": ["relaxations with a learned potential, and not DFT (83 atoms): 22 s on one shared H100.", "search for poses with the learned potential PET-MAD-S 1.6.0 and D3 (83 atoms): 661 s on 16 vCPUs (AMD EPYC).", "r²SCAN+rVV10 first steps from several poses in the DFT code, 3 runs (83 atoms): 169 to 633 s each on 8 vCPUs (AMD EPYC, Intel Xeon).", "r²SCAN+rVV10 relaxation (83 atoms): 120 s on 8 vCPUs (AMD EPYC).", "r²SCAN+rVV10 forces at displaced structures, for vibrations, in the DFT code (83 atoms): 6,720 s on 8 vCPUs (Intel Xeon).", "r²SCAN+rVV10 single point, 3 runs (83 atoms): 402 to 1,043 s each on 8 vCPUs (Intel Xeon).", "rev-vdW-DF2 relaxation (83 atoms): 96 s on 8 vCPUs (AMD EPYC).", "rev-vdW-DF2 single point (83 atoms): 273 s on 8 vCPUs (Intel Xeon).", "vdW-DF2 relaxation (83 atoms): 285 s on 8 vCPUs (Intel Xeon).", "vdW-DF2 single point (83 atoms): 95 s on 8 vCPUs (AMD EPYC).", "RPBE relaxation (83 atoms): 107 s on 8 vCPUs (Intel Xeon).", "RPBE single point (83 atoms): 155 s on 8 vCPUs (Intel Xeon)."]}